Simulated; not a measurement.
{"series": "HfO2 with n Co on cation sites and n anion vacancies, in a cell of 32 formula units, stress-free", "what_changes": "the number n", "about": "These values are gathered from the members' own records, and the series may have further members that aren't given here. A pair of members is compared in the methods that have both. The methods disagree on it if two put it in opposite orders, each by more than any stated margin, and it's otherwise too close to tell if one is within that margin. Signs are counted likewise. A percentage is null where the mean size is within the margin. Agreement between methods doesn't show that they're right.", "quantities": [{"quantity": "the monoclinic (P2₁/c) phase's energy over the polar phase's, in meV per formula unit", "methods_and_checks": ["DFT, from structures that the learned potential PET-MAD proposed. Each semilocal functional has its own relaxations, and any other method is a single point on those of r²SCAN+rVV10. The nearest checks against measurements follow, for r²SCAN+rVV10. The tetragonal phase's energy over the monoclinic's at 0 K, against the heats of that change in hot HfO2 and ZrO2: 28% too high on 2 values (mark 30%); the change is 98% off. This missed our marks. Whether the dopants with which one lab found a high remanent polarisation (Y, La, Sr, Ba, Nd, Sm and Er) favour polar over monoclinic HfO2, at 6.25%, more than those with a low one (Al, Ga, In, Mg, Co and Ni): 42 of 42 pairs go the right way. This met our marks. The order within either group wasn't tested. Which way HfO2's phases move with more Y, Sr, Ba, Mg or Ce, against experiment: 5 of 6 go the right way. This met our marks. The wrong one is Mg's."], "members": [{"member": "n = 0 (Hf32O64)", "r²SCAN+rVV10": -44.2, "r²SCAN": -61.7, "PBEsol": -60.8, "LDA": -49.6, "HSE06": -69.3, "RPA@r²SCAN": -45.1}, {"member": "n = 1 (Hf31CoO63)", "r²SCAN+rVV10": -46.5, "r²SCAN": -63.3, "PBEsol": -62.2, "LDA": -51.7, "HSE06": -71.2}, {"member": "n = 2 (Hf30Co2O62)", "r²SCAN": -66.1, "PBEsol": -65.3, "LDA": -55.9, "HSE06": -74.1}, {"member": "n = 3 (Hf29Co3O61)", "r²SCAN": -53.4, "PBEsol": -53.1, "LDA": -41.7, "HSE06": -62.0}]}, {"quantity": "the tetragonal (P4₂/nmc) phase's energy over the polar phase's, in meV per formula unit", "methods_and_checks": ["DFT, from structures that the learned potential PET-MAD proposed. Each semilocal functional has its own relaxations, and any other method is a single point on those of r²SCAN+rVV10. The nearest checks against measurements follow, for r²SCAN+rVV10. The tetragonal phase's energy over the monoclinic's at 0 K, against the heats of that change in hot HfO2 and ZrO2: 28% too high on 2 values (mark 30%); the change is 98% off. This missed our marks. Whether the dopants with which one lab found a high remanent polarisation (Y, La, Sr, Ba, Nd, Sm and Er) favour polar over monoclinic HfO2, at 6.25%, more than those with a low one (Al, Ga, In, Mg, Co and Ni): 42 of 42 pairs go the right way. This met our marks. The order within either group wasn't tested. Which way HfO2's phases move with more Y, Sr, Ba, Mg or Ce, against experiment: 5 of 6 go the right way. This met our marks. The wrong one is Mg's."], "members": [{"member": "n = 0 (Hf32O64)", "r²SCAN+rVV10": 81.3, "r²SCAN": 82.7, "PBEsol": 75.3, "LDA": 68.3, "HSE06": 77.2, "RPA@r²SCAN": 74.4}, {"member": "n = 1 (Hf31CoO63)", "note": "Its own record lists a doubt. In r²SCAN, the tetragonal phase relaxed to a structure nearer to the polar phase.", "r²SCAN+rVV10": 60.1, "PBEsol": 55.7, "LDA": 49.4, "HSE06": 55.8}, {"member": "n = 2 (Hf30Co2O62)", "note": "Its own record lists a doubt. The cell that is listed as tetragonal is so only on average. It has distorted with the cell's own period, and only 53% of the Hf and Zr that could have eight bonds keep them. An undistorted tetragonal phase would lie higher.", "r²SCAN": 18.8, "PBEsol": 15.0, "LDA": 8.3, "HSE06": 13.2}, {"member": "n = 3 (Hf29Co3O61)", "note": "Its own record lists a doubt. The cell that is listed as tetragonal is so only on average. It has distorted with the cell's own period, and only 39% of the Hf and Zr that could have eight bonds keep them. An undistorted tetragonal phase would lie higher.", "r²SCAN": -22.9, "PBEsol": -30.2, "LDA": -37.5, "HSE06": -25.8}]}, {"quantity": "the polar phase's gap, in eV", "methods_and_checks": ["DFT, from structures that the learned potential PET-MAD proposed. Each semilocal functional has its own relaxations, and any other method is a single point on those of r²SCAN+rVV10. The gap counts a defect's level. The nearest checks against measurements follow. The HSE06 gap, against a film of Hf0.5Zr0.5O2: 6% too high on 1 value (mark 10%). This met our marks."], "members": [{"member": "n = 0 (Hf32O64)", "r²SCAN+rVV10": 4.98, "r²SCAN": 4.98, "PBEsol": 4.38, "LDA": 4.37, "HSE06": 6.14, "G₀W₀@r²SCAN": 6.47}, {"member": "n = 1 (Hf31CoO63)", "r²SCAN+rVV10": 2.14, "r²SCAN": 2.2, "PBEsol": 0.79, "LDA": 0.41, "HSE06": 4.38}, {"member": "n = 2 (Hf30Co2O62)", "r²SCAN+rVV10": 2.05, "r²SCAN": 2.12, "PBEsol": 0.66, "LDA": 0.27, "HSE06": 4.28}, {"member": "n = 3 (Hf29Co3O61)", "r²SCAN+rVV10": 1.35, "r²SCAN": 1.4, "PBEsol": 0.11, "LDA": 0.01, "HSE06": 3.76}], "agreement": {"margin": 0.03, "all methods": {"on_each_member's_sign": {"agree": 3, "disagree": 0, "too_close_to_tell": 1}, "on_each_pair's_order": {"agree": 6, "disagree": 0}}, "r²SCAN against r²SCAN+rVV10": {"on_each_member's_sign": {"agree": 4, "disagree": 0}, "on_each_pair's_order": {"agree": 6, "disagree": 0}, "mean_difference": 0.045, "mean_absolute_difference_as_percent_of_the_mean_size": 1.7, "mean_absolute_difference_in_changes_between_members_as_percent_of_their_mean_size": 2.0}, "PBEsol against r²SCAN+rVV10": {"on_each_member's_sign": {"agree": 4, "disagree": 0}, "on_each_pair's_order": {"agree": 6, "disagree": 0}, "mean_difference": -1.15, "mean_absolute_difference_as_percent_of_the_mean_size": 43.5, "mean_absolute_difference_in_changes_between_members_as_percent_of_their_mean_size": 22.6}, "LDA against r²SCAN+rVV10": {"on_each_member's_sign": {"agree": 3, "disagree": 0, "too_close_to_tell": 1}, "on_each_pair's_order": {"agree": 6, "disagree": 0}, "mean_difference": -1.37, "mean_absolute_difference_as_percent_of_the_mean_size": 51.9, "mean_absolute_difference_in_changes_between_members_as_percent_of_their_mean_size": 35.5}, "HSE06 against r²SCAN+rVV10": {"on_each_member's_sign": {"agree": 4, "disagree": 0}, "on_each_pair's_order": {"agree": 6, "disagree": 0}, "mean_difference": 2.01, "mean_absolute_difference_as_percent_of_the_mean_size": 76.4, "mean_absolute_difference_in_changes_between_members_as_percent_of_their_mean_size": 34.2}}}, {"quantity": "the barrier to uniform reversal by the tetragonal structure, in meV per formula unit", "methods_and_checks": ["DFT, from structures that the learned potential PET-MAD proposed. Each semilocal functional has its own relaxations, and any other method is a single point on those of r²SCAN+rVV10. A barrier is its top over the starting state, so it leaves out the larger climb from any lower structure on the way. Barriers have no measured values. The nearest checks against measurements follow, for r²SCAN+rVV10. The steepest slope of a uniform reversal's energy against its polarisation, on the route where it's least, against the coercive fields along c of (111) HfO2 films with Ce, Y or Zr: 7.7 times as large on 5 values (mark 50%). This missed our marks. Films switch by nuclei and moving walls."], "members": [{"member": "n = 0 (Hf32O64)", "r²SCAN+rVV10": 85.6, "r²SCAN": 84.6, "PBEsol": 79.8, "LDA": 78.9, "HSE06": 80.2, "RPA@r²SCAN": 83.9}, {"member": "n = 1 (Hf31CoO63)", "r²SCAN+rVV10": 67.1, "r²SCAN": 67.8, "PBEsol": 63.5, "LDA": 60.8, "HSE06": 61.8}, {"member": "n = 2 (Hf30Co2O62)", "note": "Its own record lists a doubt. In r²SCAN the band by the tetragonal structure turns sharply at its highest image, which thus wasn't climbing when the band ended. So that barrier is only that image's height, and may be no saddle's.", "r²SCAN+rVV10": 55.0, "r²SCAN": 56.6, "PBEsol": 52.0, "LDA": 48.6, "HSE06": 51.1}, {"member": "n = 3 (Hf29Co3O61)", "r²SCAN+rVV10": 21.5, "r²SCAN": 22.2, "PBEsol": 21.9, "LDA": 19.1, "HSE06": 20.1}], "agreement": {"margin": 2.0, "all methods": {"on_each_member's_sign": {"agree": 4, "disagree": 0}, "on_each_pair's_order": {"agree": 6, "disagree": 0}}, "r²SCAN against r²SCAN+rVV10": {"on_each_member's_sign": {"agree": 4, "disagree": 0}, "on_each_pair's_order": {"agree": 6, "disagree": 0}, "mean_difference": 0.5, "mean_absolute_difference_as_percent_of_the_mean_size": 1.7, "mean_absolute_difference_in_changes_between_members_as_percent_of_their_mean_size": 3.8}, "PBEsol against r²SCAN+rVV10": {"on_each_member's_sign": {"agree": 4, "disagree": 0}, "on_each_pair's_order": {"agree": 6, "disagree": 0}, "mean_difference": -3.0, "mean_absolute_difference_as_percent_of_the_mean_size": 5.6, "mean_absolute_difference_in_changes_between_members_as_percent_of_their_mean_size": 9.4}, "LDA against r²SCAN+rVV10": {"on_each_member's_sign": {"agree": 4, "disagree": 0}, "on_each_pair's_order": {"agree": 6, "disagree": 0}, "mean_difference": -5.45, "mean_absolute_difference_as_percent_of_the_mean_size": 9.5, "mean_absolute_difference_in_changes_between_members_as_percent_of_their_mean_size": 6.4}, "HSE06 against r²SCAN+rVV10": {"on_each_member's_sign": {"agree": 4, "disagree": 0}, "on_each_pair's_order": {"agree": 6, "disagree": 0}, "mean_difference": -4.0, "mean_absolute_difference_as_percent_of_the_mean_size": 7.0, "mean_absolute_difference_in_changes_between_members_as_percent_of_their_mean_size": 6.6}}}, {"quantity": "the barrier to uniform reversal across the cation planes, in meV per formula unit", "methods_and_checks": ["DFT, from structures that the learned potential PET-MAD proposed. Each semilocal functional has its own relaxations, and any other method is a single point on those of r²SCAN+rVV10. A barrier is its top over the starting state, so it leaves out the larger climb from any lower structure on the way. Barriers have no measured values. The nearest checks against measurements follow, for r²SCAN+rVV10. The steepest slope of a uniform reversal's energy against its polarisation, on the route where it's least, against the coercive fields along c of (111) HfO2 films with Ce, Y or Zr: 7.7 times as large on 5 values (mark 50%). This missed our marks. Films switch by nuclei and moving walls."], "members": [{"member": "n = 0 (Hf32O64)", "r²SCAN+rVV10": 167.7, "r²SCAN": 182.0, "PBEsol": 170.5, "LDA": 166.2, "HSE06": 200.1, "RPA@r²SCAN": 180.2}, {"member": "n = 1 (Hf31CoO63)", "r²SCAN+rVV10": 159.0, "r²SCAN": 171.1, "PBEsol": 159.0, "LDA": 155.0, "HSE06": 187.9}, {"member": "n = 2 (Hf30Co2O62)", "r²SCAN+rVV10": 148.7, "r²SCAN": 158.5, "PBEsol": 145.8, "LDA": 142.1, "HSE06": 173.7}, {"member": "n = 3 (Hf29Co3O61)", "note": "No value, as the reversed state relaxed to a structure nearer to the tetragonal phase."}], "agreement": {"margin": 2.0, "all methods": {"on_each_member's_sign": {"agree": 3, "disagree": 0}, "on_each_pair's_order": {"agree": 3, "disagree": 0}}, "r²SCAN against r²SCAN+rVV10": {"on_each_member's_sign": {"agree": 3, "disagree": 0}, "on_each_pair's_order": {"agree": 3, "disagree": 0}, "mean_difference": 12.1, "mean_absolute_difference_as_percent_of_the_mean_size": 7.6, "mean_absolute_difference_in_changes_between_members_as_percent_of_their_mean_size": 23.7}, "PBEsol against r²SCAN+rVV10": {"on_each_member's_sign": {"agree": 3, "disagree": 0}, "on_each_pair's_order": {"agree": 3, "disagree": 0}, "mean_difference": -0.0333, "mean_absolute_difference_as_percent_of_the_mean_size": 1.2, "mean_absolute_difference_in_changes_between_members_as_percent_of_their_mean_size": 30.0}, "LDA against r²SCAN+rVV10": {"on_each_member's_sign": {"agree": 3, "disagree": 0}, "on_each_pair's_order": {"agree": 3, "disagree": 0}, "mean_difference": -4.03, "mean_absolute_difference_as_percent_of_the_mean_size": 2.5, "mean_absolute_difference_in_changes_between_members_as_percent_of_their_mean_size": 26.8}, "HSE06 against r²SCAN+rVV10": {"on_each_member's_sign": {"agree": 3, "disagree": 0}, "on_each_pair's_order": {"agree": 3, "disagree": 0}, "mean_difference": 28.8, "mean_absolute_difference_as_percent_of_the_mean_size": 18.2, "mean_absolute_difference_in_changes_between_members_as_percent_of_their_mean_size": 38.9}}}, {"quantity": "the barrier on the lowest free path found, in meV per formula unit", "methods_and_checks": ["DFT, from structures that the learned potential PET-MAD proposed. Each semilocal functional has its own relaxations, and any other method is a single point on those of r²SCAN+rVV10. A barrier is its top over the starting state, so it leaves out the larger climb from any lower structure on the way. On a free path the rows of atoms needn't reverse in step, so its barrier depends on the cell's size. The main method is r²SCAN+rVV10. The other methods have only the saddle that is highest in the main one. Barriers have no measured values. The nearest checks against measurements follow, for r²SCAN+rVV10. The steepest slope of a uniform reversal's energy against its polarisation, on the route where it's least, against the coercive fields along c of (111) HfO2 films with Ce, Y or Zr: 7.7 times as large on 5 values (mark 50%). This missed our marks. Films switch by nuclei and moving walls."], "members": [{"member": "n = 0 (Hf32O64)", "r²SCAN+rVV10": 60.9, "r²SCAN": 65.4, "PBEsol": 60.0, "LDA": 59.7}, {"member": "n = 1 (Hf31CoO63)", "r²SCAN+rVV10": 57.2, "r²SCAN": 61.4, "PBEsol": 56.2, "LDA": 55.7, "HSE06": 67.3}, {"member": "n = 2 (Hf30Co2O62)", "r²SCAN+rVV10": 32.7, "r²SCAN": 37.6, "PBEsol": 33.7, "LDA": 31.8, "HSE06": 42.5}, {"member": "n = 3 (Hf29Co3O61)", "note": "Not every route had a reversed state to search towards.", "r²SCAN+rVV10": 19.2, "r²SCAN": 18.7, "PBEsol": 13.0, "LDA": 7.8, "HSE06": 17.9}]}, {"quantity": "the polarisation that reverses by the tetragonal structure, in μC/cm²", "methods_and_checks": ["DFT, from structures that the learned potential PET-MAD proposed. Each semilocal functional has its own relaxations, and any other method is a single point on those of r²SCAN+rVV10. The nearest checks against measurements follow, for r²SCAN+rVV10. The polarisation by the tetragonal route, against spontaneous ones inferred from Y-doped HfO2 films: 12% off on 3 values (mark 20%). This met our marks. That polarisation, against √3 times the remanent one of (111) HfO2 films with Ce, Y or Zr: 2.1 times as large on 5 values (mark 20%); the changes are 46% off; 2 of 2 go the right way. This missed our marks. A remanent value counts only the part of a film that is polar and switches."], "members": [{"member": "n = 0 (Hf32O64)", "r²SCAN+rVV10": 53.9, "r²SCAN": 52.2, "PBEsol": 54.4, "LDA": 56.9}, {"member": "n = 1 (Hf31CoO63)", "r²SCAN+rVV10": 50.2, "r²SCAN": 48.4, "PBEsol": 50.5, "LDA": 52.9}, {"member": "n = 2 (Hf30Co2O62)", "r²SCAN+rVV10": 46.4, "r²SCAN": 44.6, "PBEsol": 46.5, "LDA": 49.0}, {"member": "n = 3 (Hf29Co3O61)", "r²SCAN+rVV10": 42.3, "r²SCAN": 41.3}], "agreement": {"margin": 0.3, "all methods": {"on_each_member's_sign": {"agree": 4, "disagree": 0}, "on_each_pair's_order": {"agree": 6, "disagree": 0}}, "r²SCAN against r²SCAN+rVV10": {"on_each_member's_sign": {"agree": 4, "disagree": 0}, "on_each_pair's_order": {"agree": 6, "disagree": 0}, "mean_difference": -1.57, "mean_absolute_difference_as_percent_of_the_mean_size": 3.3, "mean_absolute_difference_in_changes_between_members_as_percent_of_their_mean_size": 6.5}, "PBEsol against r²SCAN+rVV10": {"on_each_member's_sign": {"agree": 3, "disagree": 0}, "on_each_pair's_order": {"agree": 3, "disagree": 0}, "mean_difference": 0.3, "mean_absolute_difference_as_percent_of_the_mean_size": 0.6, "mean_absolute_difference_in_changes_between_members_as_percent_of_their_mean_size": 5.3}, "LDA against r²SCAN+rVV10": {"on_each_member's_sign": {"agree": 3, "disagree": 0}, "on_each_pair's_order": {"agree": 3, "disagree": 0}, "mean_difference": 2.77, "mean_absolute_difference_as_percent_of_the_mean_size": 5.5, "mean_absolute_difference_in_changes_between_members_as_percent_of_their_mean_size": 5.3}}}, {"quantity": "the polarisation that reverses across the cation planes, in μC/cm²", "methods_and_checks": ["DFT, from structures that the learned potential PET-MAD proposed. Each semilocal functional has its own relaxations, and any other method is a single point on those of r²SCAN+rVV10. The nearest checks against measurements follow, for r²SCAN+rVV10. The polarisation by the tetragonal route, against spontaneous ones inferred from Y-doped HfO2 films: 12% off on 3 values (mark 20%). This met our marks. That polarisation, against √3 times the remanent one of (111) HfO2 films with Ce, Y or Zr: 2.1 times as large on 5 values (mark 20%); the changes are 46% off; 2 of 2 go the right way. This missed our marks. A remanent value counts only the part of a film that is polar and switches."], "members": [{"member": "n = 0 (Hf32O64)", "r²SCAN+rVV10": 68.2, "r²SCAN": 69.3, "PBEsol": 67.7, "LDA": 67.4}, {"member": "n = 1 (Hf31CoO63)", "r²SCAN+rVV10": 66.8, "r²SCAN": 68.0, "PBEsol": 66.8, "LDA": 66.4}, {"member": "n = 2 (Hf30Co2O62)", "r²SCAN+rVV10": 65.6, "r²SCAN": 66.8, "PBEsol": 65.8, "LDA": 65.5}, {"member": "n = 3 (Hf29Co3O61)", "note": "No value, as the reversed state relaxed to a structure nearer to the tetragonal phase."}], "agreement": {"margin": 0.3, "all methods": {"on_each_member's_sign": {"agree": 3, "disagree": 0}, "on_each_pair's_order": {"agree": 3, "disagree": 0}}, "r²SCAN against r²SCAN+rVV10": {"on_each_member's_sign": {"agree": 3, "disagree": 0}, "on_each_pair's_order": {"agree": 3, "disagree": 0}, "mean_difference": 1.17, "mean_absolute_difference_as_percent_of_the_mean_size": 1.7, "mean_absolute_difference_in_changes_between_members_as_percent_of_their_mean_size": 3.8}, "PBEsol against r²SCAN+rVV10": {"on_each_member's_sign": {"agree": 3, "disagree": 0}, "on_each_pair's_order": {"agree": 3, "disagree": 0}, "mean_difference": -0.1, "mean_absolute_difference_as_percent_of_the_mean_size": 0.3, "mean_absolute_difference_in_changes_between_members_as_percent_of_their_mean_size": 26.9}, "LDA against r²SCAN+rVV10": {"on_each_member's_sign": {"agree": 3, "disagree": 0}, "on_each_pair's_order": {"agree": 3, "disagree": 0}, "mean_difference": -0.433, "mean_absolute_difference_as_percent_of_the_mean_size": 0.6, "mean_absolute_difference_in_changes_between_members_as_percent_of_their_mean_size": 26.9}}}]}